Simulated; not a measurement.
{"formula": "C14H20O2", "space_group": "P2_1/c", "property": "effective masses", "method": {"name": "r²SCAN+rVV10 without spin–orbit coupling or phonons, as the bare bands' conductivity masses, averaged over each edge's carriers at 300 K", "program": "The DFT code and BoltzTraP2 26.3.1", "known_error": "We have no test on crystals of molecules or on bands as narrow as its electrons', whose masses depend strongly on the functional, and whose real carriers often hop as small polarons."}, "notes": ["A carrier's mass is the harmonic mean over directions.", "The distance to the next band is the least at one k-point, among the states within 0.1 eV of the edge.", "A density-of-states mass gives the effective density of states at 300 K, and can lie under the conductivity mass where a band isn't parabolic.", "Values are capped at 50 mₑ. A heavier mass is only rough, and the interpolation's noise can make it far too light.", "Coordinates of k are in the reciprocal axes of the conventional cell."], "caution": "Some of these results are doubtful; see the notes after them.", "values": {"electron_mass_mₑ": 14, "electron_masses_by_direction_mₑ": {"along b": 11, "at 21° from the normal to the bc plane": 13, "along [10−1]": 19}, "electron_density_of_states_mass_mₑ": 7.9, "effective_density_of_conduction_states_at_300_K_per_cm3": 5.6e+20, "conduction_bottom_at": "Γ", "distance_to_the_next_conduction_band_eV": 0.0, "hole_mass_mₑ": 2.7, "hole_masses_by_direction_mₑ": {"along a": 0.94, "along b": "over 50", "normal to the ab plane": "over 50"}, "hole_density_of_states_mass_mₑ": 8.6, "effective_density_of_valence_states_at_300_K_per_cm3": 6.3e+20, "valence_top_at": "zone-boundary point k = (0.5, 0, 0)", "distance_to_the_next_valence_band_eV": 0.0}, "structure": {"cell": {"a": 6.649, "b": 10.103, "c": 10.972, "beta": 121.41}, "sites": [["C", "4e", 0.0553, 0.2678, 0.2412], ["C", "4e", 0.0633, 0.6005, 0.6127], ["C", "4e", 0.1433, 0.7994, 0.232], ["C", "4e", 0.1572, 0.0516, 0.9624], ["C", "4e", 0.2191, 0.67, 0.1928], ["C", "4e", 0.2327, 0.5506, 0.5731], ["C", "4e", 0.3514, 0.6432, 0.871], ["H", "4e", -0.0096, 0.1976, 0.1533], ["H", "4e", 0.0735, 0.6286, 0.0937], ["H", "4e", 0.117, 0.1442, 0.7127], ["H", "4e", 0.2069, 0.2227, 0.3344], ["H", "4e", 0.2692, 0.5977, 0.2779], ["H", "4e", 0.2942, 0.0811, 0.9423], ["H", "4e", 0.3003, 0.551, 0.8998], ["H", "4e", 0.3691, 0.6854, 0.1799], ["H", "4e", 0.4015, 0.7141, 0.9574], ["H", "4e", 0.5037, 0.6242, 0.8612], ["O", "4e", 0.4331, 0.5955, 0.6278]], "relaxed_in": "r²SCAN+rVV10", "starting_structure": "a measured one from the Crystallography Open Database"}, "ground_state": {"method": "r²SCAN+rVV10", "program": "dft", "energy_above_hull_meV_per_atom": 141, "magnetic_order": "none"}, "notes_on_the_results": {"notes": ["Holes, whose edge lies at the zone-boundary point k = (0.5, 0, 0): 0.94 mₑ along a, 54 along b and 69 normal to the ab plane, with a harmonic mean of 2.73. Their density-of-states mass, with all bands and valleys, is 8.58 mₑ. At the edge's own wavevector, the next band lies 0.04 eV lower. Among the states within 0.1 eV of the edge, that vertical distance falls to zero.", "HSE06 puts the valence top near k = (0.46, 0, −0.64), so the holes' masses may differ from these.", "The gap of these bands, 1.70 eV, is well under HSE06's with spin–orbit coupling, 2.97, so their edges may be other states than the real ones, or have other shapes.", "The remaining notes are on the crystal's structure and ground state.", "The crystal's relaxation moved far from the starting structure.", "Its volume ends 7% smaller and its cell's c ends 7% shorter than in the measured structure from which it began. The calculation leaves out thermal and zero-point expansion.", "In our tests on crystals of molecules, so narrow a gap in r²SCAN+rVV10 was typically 25 to 40% narrower than HSE06's, which may itself be too narrow."]}, "run_times": {"this_property": ["r²SCAN+rVV10 single point with band energies, 7 runs (72 atoms, 20 k-points): from 9 s (bands at 1 k-point) to 85 s (bands at 320 k-points) on 16 vCPUs (Intel Xeon), summing to 5.0 min.", "BoltzTraP2, band interpolation and Boltzmann transport (72 atoms, 5 bands, 483 irreducible k-points): 10 s on 4 vCPUs (Intel Xeon).", "Together these used 80 vCPU-minutes."]}}